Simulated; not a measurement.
{"formula": "Ga2O3", "space_group": "C2/m", "property": "the thermal expansion, the Grüneisen parameter, and the volume and bulk modulus when warm", "method": {"name": "quasi-harmonic phonons, starting from the crystal as relaxed in r²SCAN", "program": "The DFT code; the learned potential PET-OMAD; the learned potential PET-MAD; the learned potential PET-OMat", "settings": {"functional": "r2SCAN", "axes": true}, "run_in": "r²SCAN", "by_quantity": ["bulk modulus: r²SCAN, Reuss's bound at 300 K", "Grüneisen parameter: r²SCAN, quasi-harmonic to first order, at 300 K", "heat capacity: r²SCAN, quasi-harmonic to first order, at constant pressure, with the electrons' part, if any, at 300 K", "linear thermal expansion: r²SCAN, quasi-harmonic to first order, at 300 K; a mean over directions", "mean linear thermal expansion: r²SCAN, quasi-harmonic to first order; a mean over directions"], "in_general": "Phonons at a few wavevectors are calculated with the crystal pulled and pushed, after relaxing it in the chosen functional. Grüneisen's relation gives the expansion, at the volume of 0 K. Further anharmonicity and magnetic disorder are left out. For 50 simple crystals at 300 K, PBEsol and r²SCAN were typically 5–10% off measurement, and one time in ten a quarter off (Adachi, 2009; Corruccini and Gniewek, 1961; others). The DFT code gives the forces and stresses. Our own scripts take the compliance and the phonons by finite differences, and sum over the modes. Learned potentials, on structures that they relaxed, usually guide the choice of wavevectors and swelling.", "caveats": ["Learned potentials only chose its wavevectors and screened its stability.", "This first-order formula was chosen here over the full quasi-harmonic one because it matched measured expansions better, and this crystal may have been among those compared."]}, "caution": "Some of these results are doubtful; see the notes after them.", "structure": {"cell": {"a": 12.257, "b": 3.039, "c": 5.808, "beta": 103.8}, "sites": [["Ga", "4i", 0.0905, 0, 0.2948], ["Ga", "4i", 0.3413, 0, 0.1855], ["O", "4i", 0.1642, 0, 0.6091], ["O", "4i", 0.1733, 0, 0.0635], ["O", "4i", 0.4963, 0, 0.7562]], "relaxed_in": "r²SCAN", "starting_structure": "a measured one from the Crystallography Open Database"}, "values": {"mean_linear_thermal_expansion_at_300_K_by_r²SCAN_in_10⁻⁶/K": 5.3, "mean_linear_thermal_expansion_from_300_to_1000_K_by_r²SCAN_in_10⁻⁶/K": 6.8, "mean_Grüneisen_parameter_at_300_K_by_r²SCAN": 0.98, "thermal_pressure_coefficient_at_300_K_by_r²SCAN_in_MPa/K": 2.82, "Reuss_bulk_modulus_at_300_K_by_r²SCAN_in_GPa": "176.0 (and 181.4 at 0 K without vibrations)", "heat_capacity_at_constant_pressure_at_300_K_by_r²SCAN_in_J/(K·mol_of_atoms)": 18.5, "volume_at_300_K_with_vibrations_by_r²SCAN_in_Å³_per_atom": "10.6 (and 10.50 without them)", "mean_linear_thermal_expansion_at_300_K_in_the_full_quasi-harmonic_approximation_by_r²SCAN_in_10⁻⁶/K": 5.4, "share_of_the_positive_part_of_the_expansion_at_300_K_that_modes_with_a_negative_Grüneisen_parameter_cancel_by_r²SCAN_in_%": 4, "thermal_expansion_along_a_at_300_K_by_r²SCAN_in_10⁻⁶/K": 4.0, "thermal_expansion_along_b_at_300_K_by_r²SCAN_in_10⁻⁶/K": 6.2, "thermal_expansion_along_c_at_300_K_by_r²SCAN_in_10⁻⁶/K": 5.9, "lowest_thermal_expansion_in_any_direction_at_300_K_by_r²SCAN_in_10⁻⁶/K": 3.8, "highest_thermal_expansion_in_any_direction_at_300_K_by_r²SCAN_in_10⁻⁶/K": 6.2}, "notes_on_the_results": {"notes": ["Thermal expansion, quasi-harmonic to first order, in the DFT code with r²SCAN. The phonons are frozen waves at 6 special wavevectors, in supercells of up to 40 atoms, with the crystal pulled and pushed by up to 0.8%. As a check, a set that samples the zone more coarsely (3 special wavevectors, in supercells of up to 20 atoms) gives a mean coefficient of 5.3 × 10⁻⁶/K and a mean Grüneisen parameter of 0.98. In one direction the two sets differ by up to 0.6. Both sets were chosen by the learned potentials PET-OMAD and PET-MAD, which give 8.1 and 6.4 × 10⁻⁶/K for the mean coefficient, on structures that the potentials relaxed and DFT didn't.", "At 300 K the mean linear coefficient is 5.3 × 10⁻⁶/K: 4.0 along a, 6.2 along b and 5.9 along c. The mean coefficient is 1.5 at 100 K, 3.8 at 200 K, 6.1 at 400 K, 6.6 at 500 K, 7.1 at 700 K, 7.3 at 1000 K and 7.5 at 1300 K, and averages 6.8 from 300 to 1000 K. The modes and the stiffness are kept as at 0 K, so a real crystal's coefficient usually rises further when hot.", "At 300 K the coefficient is the mean Grüneisen parameter, 0.98, times the heat capacity, 2.88 J/(K cm³), over three times the bulk modulus, 177.4 GPa by Reuss's bound, all at the volume that zero-point motion gives at 0 K. The first two multiply to the thermal pressure coefficient, by which the pressure rises at fixed volume: 2.82 MPa/K. The full quasi-harmonic approximation, which lets the crystal soften as it swells and here, as a simplification, takes each frequency as a straight line in the strain, gives 5.4 × 10⁻⁶/K, and in insulators tends to overshoot.", "The lowest third of the modes, at 173 cm⁻¹ on average and with 78% of their kinetic energy on Ga, have a Grüneisen parameter of 0.68, and add 1.6 × 10⁻⁶/K to the mean coefficient. For the middle third (354 cm⁻¹, 66% on O) those are 1.12 and 2.2, and for the highest (645 cm⁻¹, 92% on O) 1.32 and 1.5. In the coarser set of wavevectors the parameters differ from these by up to 0.04, and the frequencies by up to 2%. Modes with a negative Grüneisen parameter cancel 4% of what the rest adds. In the coarser set that share is 3%.", "In so low a symmetry the expansion's principal directions needn't be the cell's axes. The three principal coefficients are 3.8, 6.0 and 6.2 × 10⁻⁶/K at 300 K. The lowest lies at 18° to a, 90° to b and 86° to c, and the highest at 90° to a, 0° to b and 90° to c. At that rate β changes by +0.04° for each 1000 K.", "Zero-point motion changes the static crystal's volume by +0.71%, and warming to 300 K by a further +0.24%, which makes 10.60 Å³ per atom. That takes the bulk modulus from the static crystal's 181.4 GPa to 176.0. The heat capacity at 300 K is 18.4 J/(K·mol of atoms) at constant volume, and 18.5 at constant pressure.", "The calculated modes' frequencies follow, in cm⁻¹ at the volume of 0 K, with each one's Grüneisen parameter under an even pressure in brackets. At the zone-boundary point q = (1, 0, 0), which stands for 12.5% of the zone: 81 (−0.53), 89 (1.10), 111 (−0.40), 114 (1.40), 117 (0.18), 142 (1.30), 160 (1.16), 173 (0.86), 204 (1.06), 213 (−1.16), 237 (0.57), 247 (1.34), 291 (2.26), 328 (1.28), 343 (1.46), 348 (1.67), 358 (1.07), 405 (0.19), 449 (1.02), 464 (1.26), 486 (1.21), 496 (2.05), 607 (1.64), 620 (1.21), 642 (1.54), 645 (0.98), 656 (0.96), 729 (1.33), 745 (1.21), 769 (1.16). At q = (1, 0, 1/2), which stands for 12.5% of the zone: 69 (1.29), 86 (−0.62), 114 (−0.49), 137 (1.46), 139 (1.69), 141 (0.10), 151 (−0.11), 193 (0.84), 210 (1.32), 241 (1.37), 262 (0.84), 289 (1.10), 293 (2.28), 299 (0.92), 320 (0.19), 352 (1.56), 370 (0.62), 389 (1.49), 433 (1.35), 455 (1.14), 458 (1.19), 477 (1.43), 595 (1.55), 618 (1.59), 650 (0.97), 650 (0.96), 709 (1.36), 709 (1.47), 733 (1.09), 784 (1.14). At q = (3/4, 1/4, 0), which stands for 25.0% of the zone: 100 (1.21), 114 (0.92), 124 (1.15), 147 (0.89), 166 (0.48), 190 (0.63), 208 (−1.13), 229 (1.00), 237 (0.36), 245 (0.62), 257 (0.93), 269 (1.50), 294 (1.37), 320 (1.38), 332 (1.44), 354 (0.56), 382 (1.23), 392 (1.28), 429 (1.26), 446 (1.43), 517 (1.34), 546 (1.38), 588 (1.44), 611 (1.66), 631 (1.57), 676 (1.12), 691 (1.24), 715 (1.14), 741 (1.12), 745 (0.98). At q = (3/4, 1/4, −1/2), which stands for 25.0% of the zone: 127 (0.56), 139 (0.67), 151 (0.37), 156 (1.03), 179 (0.96), 185 (0.72), 197 (1.35), 216 (0.76), 240 (0.75), 251 (1.02), 276 (0.56), 283 (1.46), 289 (0.72), 317 (0.90), 323 (0.36), 350 (1.45), 382 (1.27), 407 (1.23), 433 (1.46), 447 (1.39), 510 (1.39), 537 (1.15), 585 (1.56), 611 (1.50), 665 (1.36), 667 (1.41), 695 (1.35), 714 (0.95), 733 (1.01), 753 (1.13). At q = (1/2, 1/2, 0), which stands for 12.5% of the zone: 142 (−0.04), 142 (−0.06), 155 (1.83), 160 (1.30), 171 (1.34), 185 (1.20), 207 (−1.38), 210 (0.64), 232 (0.94), 274 (0.68), 277 (0.85), 307 (1.08), 326 (1.03), 328 (0.57), 338 (1.20), 367 (0.86), 402 (1.29), 415 (1.35), 447 (1.51), 459 (1.30), 528 (1.34), 572 (1.13), 604 (1.70), 608 (1.65), 629 (1.50), 661 (1.35), 675 (1.24), 700 (1.26), 732 (1.02), 741 (0.91). At q = (1/2, 1/2, 1/2), which stands for 12.5% of the zone: 132 (0.06), 147 (0.43), 158 (1.00), 161 (0.49), 190 (0.61), 191 (0.88), 198 (1.33), 209 (0.98), 263 (0.29), 285 (0.59), 290 (−0.32), 303 (0.45), 324 (1.24), 328 (1.35), 342 (1.60), 353 (1.21), 409 (1.10), 409 (1.27), 447 (1.52), 466 (1.35), 529 (1.36), 571 (0.97), 604 (1.61), 613 (1.54), 638 (1.54), 650 (1.37), 697 (1.38), 707 (1.34), 723 (0.90), 737 (0.89). Here q is in the reciprocal axes of the conventional cell.", "In DFT the crystal is stable at the wavevectors that were calculated, near the volume that zero-point motion gives it, and hasn't been tested elsewhere. It is stable throughout the zone in the learned potentials PET-OMAD, PET-MAD and PET-OMat, on structures that the potentials relaxed and DFT didn't. Left out are defects, melting and other changes of phase, and any anharmonicity beyond the modes' shift with strain."]}, "run_times": {"this_calculation": ["The learned potential PET-OMAD, relaxation, and quasi-harmonic phonons in supercells (10-atom unit cell): 6.7 min on 4 vCPUs (AMD EPYC).", "The learned potential PET-MAD, relaxation, and quasi-harmonic phonons in supercells (10-atom unit cell): 7.6 min on 4 vCPUs (AMD EPYC).", "The learned potential PET-OMat, relaxation, and quasi-harmonic phonons in supercells (10-atom unit cell): 6.1 min on 4 vCPUs (AMD EPYC).", "r²SCAN single point, 52 runs (10 atoms, 240 k-points): 18 to 25 s each on 4 vCPUs (Intel Xeon), summing to 18 min.", "r²SCAN single point, 736 runs: from 8 s (20 atoms, 80 k-points) to 87 s (40 atoms, 48 k-points) on 16 vCPUs, summing to 5.7 h.", "Together these used 94 vCPU-hours."]}}